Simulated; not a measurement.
{"material": "amorphous SiO₂/largely crystalline HfO₂ with an oxide layer of 75% Ti and 25% Ge", "family": "dipole layers between amorphous silica and largely crystalline hafnia", "design": {"dopant": "Ti", "codopant": "Ge", "share": 25}, "added_cations_1e14_per_cm2": {"Ge": 1.81, "Ti": 5.44}, "method": "Learned potentials made this structure. NEP89 quenched the two films, and PET-MAD relaxed them, and then, with every mass set to 25 u, melted the middle of the stack at 5000 K, held it at 3200 K for 4.5 ps, cooled it to 1400 K in 9 ps and then to 100 K, and relaxed it. r²SCAN at 500 eV (PAW, Γ point, dipole correction) then relaxed it for up to 12 steps, towards 0.12 eV/Å. Atoms tagged 0 stayed where the potentials put them, and those tagged 2 moved as one body. The undoped stacks' and crystalline oxides' values were calculated beforehand in the DFT code, with the same PAW files. A threshold shift is the vacuum step of a blank, which is the same stack with a layer of HfO₂, less this stack's.", "check_against_measurements": "This method missed its check: for six elements, differences between mean shifts were 0.32 V off, where 0.25 was allowed and predicting no change gives 0.44. That supports a large change's direction, and not its size. The other quantities are unchecked. No measured shift was compared for Ge. Measured with Ti alone, in other stacks: about +0.25 V for 1 nm of its oxide (Maeng et al., Applied Physics Letters 96, 082905, 2010).", "limits": "There is no silicon channel, gate metal or fixed charge, and the layer was put at the interface by hand. The potentials have no explicit long-range electrostatics. PET-MAD's energies favour large dipoles more than r²SCAN's do, so it probably exaggerates differences between layers. The slab's free faces can set its gap. The melt's height is fixed by an assumed volume for each oxide, which the added thickness mostly repeats.", "note": "This is one small glass. Its step scatters from glass to glass by 0.6 to 1.2 V, depending on the layer, so only the mean of many is a prediction. A state's shares are as the DFT code divides it among the atoms, and another division would give other shares.", "zero_of_the_shifts": "The blank only adds HfO₂ to HfO₂, which should shift nothing, yet its vacuum step lies 0.26 ± 0.05 V from that of the stack with no layer, for an unknown cause. So the zero of these shifts is unsure by about that much, and those from the blank were mostly more negative than the measured ones. This layer's mean shift is negative from the blank and positive from the stack with no layer, so the calculation doesn't show which way it moves a threshold.", "threshold_shift_of_all_cells_V": {"mean": -0.078, "standard_error": 0.054, "cells": 124, "mean_from_the_stack_with_no_layer": 0.187}, "r2SCAN": {"vacuum_step_hafnia_less_silica_eV": -0.575, "slab_gap_eV": 2.188, "highest_filled_state_shares": {"Si": 0.0, "O": 0.95, "Hf": 0.05, "Ti": 0.0, "Ge": 0.0}, "lowest_empty_state_shares": {"Si": 0.01, "O": 0.23, "Hf": 0.01, "Ti": 0.74, "Ge": 0.01}, "threshold_shift_V": -1.119, "largest_force_left_eV_per_angstrom": 0.107, "dopants": {"Ge": {"effective_coordination_number": 3.85, "oxygen_bond_angstrom": 1.755, "share_of_its_oxygens_on_Si": 0.5, "share_of_its_oxygens_on_Hf": 0.25}, "Ti": {"effective_coordination_number": 4.22, "oxygen_bond_angstrom": 1.849, "share_of_its_oxygens_on_Si": 0.45, "share_of_its_oxygens_on_Hf": 0.45}}, "Si_O_Si_bridges": 38, "oxygens_on_one_Si": 20, "O_O_bonds": 0}, "structure_from_the_learned_potentials": {"cell_angstrom": [10.5, 10.5, 29.0], "elements": "Si O O O O O Si O O O O O Si Si O Si O O O Si O O O Si O Si Si Si O O Si Si O Si Si Si O O O Si Si O Si O O Si O O O O O Si O Si O O O O Si O Si O Si O O O O O O O O O O O O O O O Hf Hf O O O O O Hf Hf Hf Hf O O O O O O O Hf O Hf Hf O Hf O Hf Hf O O O O O Hf O O O O O O Hf O O O Hf O O Hf Hf O Hf O O Hf O Hf Hf O Hf O O O O O O Hf Hf O O O Ti O O O Ti O Ti O Ti Ti O O O O O Ge O Ti O Ge O", "tags": "110111110011111110000100100001110110001000001000001010101010001011100111111222121221212111212211212222212221112112122112121111122212212211122211111111111111111111111111", "positions_angstrom": [[2.135, 4.94, 11.78], [6.947, 1.272, 16.556], [5.498, 1.942, 7.754], [5.069, 8.283, 11.878], [8.956, 3.24, 12.354], [2.345, 5.798, 13.133], [2.472, 6.753, 9.369], [5.394, 2.303, 11.708], [8.62, 5.064, 6.654], [3.021, 6.167, 7.96], [3.804, 7.361, 10.005], [8.873, 5.693, 11.875], [5.322, 7.526, 10.473], [9.817, 4.563, 12.613], [1.157, 2.157, 15.629], [2.683, 1.744, 15.999], [6.227, 6.174, 10.731], [2.45, 4.68, 5.751], [6.457, 4.384, 7.983], [3.416, 8.642, 6.215], [3.221, 0.674, 7.394], [8.314, 5.823, 9.202], [1.993, 8.897, 7.011], [6.089, 3.212, 6.932], [3.653, 2.753, 15.208], [8.752, 9.887, 7.276], [2.376, 6.126, 6.446], [6.188, 8.374, 7.766], [5.011, 3.895, 5.928], [3.7, 1.713, 9.872], [3.852, 2.476, 11.305], [9.448, 1.84, 11.675], [9.232, 0.253, 5.977], [7.884, 6.289, 10.686], [6.773, 1.12, 18.169], [0.744, 7.982, 7.538], [3.233, 3.182, 7.747], [9.786, 8.64, 7.449], [1.181, 7.699, 9.072], [7.53, 5.58, 7.77], [8.826, 3.444, 6.555], [0.48, 1.343, 7.594], [0.002, 1.269, 6.035], [3.533, 9.895, 5.185], [9.757, 9.455, 12.023], [3.462, 3.5, 6.147], [7.404, 2.807, 6.084], [4.726, 8.61, 7.148], [8.807, 0.345, 8.596], [3.287, 2.171, 5.241], [8.872, 2.821, 15.641], [3.953, 1.818, 8.296], [2.806, 1.772, 12.36], [2.821, 0.724, 5.788], [3.404, 4.009, 11.391], [9.991, 2.781, 5.628], [10.195, 1.882, 10.22], [9.069, 2.975, 8.097], [7.223, 2.462, 15.528], [6.768, 6.92, 7.348], [9.789, 1.638, 8.654], [0.836, 6.633, 6.608], [3.265, 9.107, 15.765], [7.237, 9.408, 7.102], [7.988, 1.167, 11.416], [1.856, 5.756, 10.437], [0.733, 4.153, 11.95], [3.229, 7.18, 5.534], [1.272, 0.677, 5.274], [8.073, 7.851, 11.046], [10.369, 1.209, 12.869], [6.056, 8.478, 9.375], [1.234, 3.775, 19.273], [1.557, 10.384, 19.421], [0.104, 9.082, 17.868], [10.058, 5.336, 23.766], [2.001, 5.342, 23.805], [7.569, 3.594, 21.997], [1.968, 8.416, 18.644], [0.853, 0.086, 23.386], [8.584, 7.399, 18.016], [10.096, 3.586, 21.809], [2.002, 8.835, 23.805], [2.294, 4.997, 16.294], [4.803, 5.348, 23.747], [9.615, 6.974, 19.646], [3.434, 8.841, 22.271], [3.605, 0.391, 19.112], [5.167, 3.733, 19.726], [3.04, 1.502, 17.512], [4.804, 1.847, 23.749], [4.706, 8.674, 15.128], [10.095, 7.088, 21.809], [4.844, 7.093, 21.788], [6.87, 7.534, 13.829], [10.412, 6.581, 16.136], [8.686, 5.344, 22.293], [7.002, 1.964, 14.021], [8.686, 1.844, 22.293], [0.854, 7.088, 23.388], [7.571, 7.096, 21.998], [6.094, 0.096, 23.381], [4.803, 8.845, 23.745], [6.269, 7.117, 15.851], [0.855, 3.587, 23.388], [2.315, 0.088, 21.987], [4.843, 3.591, 21.792], [9.52, 4.436, 17.662], [7.189, 9.828, 12.978], [1.911, 9.672, 12.993], [6.096, 3.595, 23.38], [0.96, 6.658, 19.079], [3.47, 8.828, 20.01], [7.243, 5.346, 23.81], [3.801, 2.025, 20.114], [2.318, 3.591, 21.99], [10.058, 8.844, 23.765], [9.483, 8.458, 16.285], [6.11, 5.418, 19.662], [2.005, 1.837, 23.805], [10.17, 1.658, 17.963], [6.096, 7.095, 23.377], [8.937, 5.22, 20.175], [6.28, 8.36, 20.098], [4.902, 7.006, 19.613], [1.544, 6.158, 14.923], [3.166, 9.422, 17.321], [3.435, 1.84, 22.273], [7.246, 1.847, 23.815], [7.567, 0.097, 21.999], [9.857, 3.521, 19.462], [7.243, 8.847, 23.811], [3.434, 5.343, 22.273], [7.166, 8.809, 18.501], [2.315, 7.091, 21.986], [8.685, 8.846, 22.292], [9.025, 8.885, 20.124], [9.156, 1.81, 20.23], [3.288, 6.938, 18.2], [4.842, 0.094, 21.792], [10.063, 1.838, 23.762], [10.094, 0.084, 21.806], [2.396, 5.115, 18.426], [10.025, 0.13, 19.504], [2.125, 8.057, 15.339], [6.576, 2.497, 18.946], [3.567, 5.252, 20.139], [0.132, 10.006, 13.464], [6.222, 3.65, 15.894], [4.195, 4.114, 17.888], [4.846, 0.123, 13.168], [9.305, 5.018, 16.017], [9.972, 10.499, 15.458], [5.664, 8.839, 13.429], [7.775, 5.81, 15.806], [6.565, 1.166, 12.51], [8.436, 8.422, 12.717], [10.21, 5.018, 14.155], [9.71, 8.347, 14.191], [7.531, 8.793, 16.237], [4.756, 5.845, 15.409], [5.756, 7.52, 17.723], [10.115, 1.583, 16.241], [5.565, 0.047, 18.422], [4.468, 4.214, 16.058], [8.065, 0.169, 18.52], [3.133, 0.352, 13.25], [2.952, 0.228, 15.133]]}, "structure_after_r2SCAN": {"cell_angstrom": [10.5, 10.5, 29.0], "elements": "Si O O O O O Si O O O O O Si Si O Si O O O Si O O O Si O Si Si Si O O Si Si O Si Si Si O O O Si Si O Si O O Si O O O O O Si O Si O O O O Si O Si O Si O O O O O O O O O O O O O O O Hf Hf O O O O O Hf Hf Hf Hf O O O O O O O Hf O Hf Hf O Hf O Hf Hf O O O O O Hf O O O O O O Hf O O O Hf O O Hf Hf O Hf O O Hf O Hf Hf O Hf O O O O O O Hf Hf O O O Ti O O O Ti O Ti O Ti Ti O O O O O Ge O Ti O Ge O", "tags": "110111110011111110000100100001110110001000001000001010101010001011100111111222121221212111212211212222212221112112122112121111122212212211122211111111111111111111111111", "positions_angstrom": [[2.2, 4.835, 11.706], [7.189, 1.04, 16.51], [5.498, 1.942, 7.754], [5.145, 8.114, 11.902], [9.021, 3.137, 12.348], [2.468, 5.651, 13.067], [2.483, 6.739, 9.373], [5.507, 2.238, 11.695], [8.62, 5.064, 6.654], [3.021, 6.167, 7.96], [3.842, 7.289, 10.008], [8.945, 5.587, 11.841], [5.368, 7.433, 10.458], [9.906, 4.451, 12.569], [1.412, 1.966, 15.587], [2.935, 1.554, 15.975], [6.293, 6.09, 10.677], [2.45, 4.68, 5.751], [6.457, 4.384, 7.983], [3.416, 8.642, 6.215], [3.221, 0.674, 7.394], [8.368, 5.787, 9.167], [1.993, 8.897, 7.011], [6.089, 3.212, 6.932], [3.915, 2.544, 15.174], [8.752, 9.887, 7.276], [2.376, 6.126, 6.446], [6.188, 8.374, 7.766], [5.011, 3.895, 5.928], [3.765, 1.645, 9.868], [3.96, 2.403, 11.3], [9.516, 1.741, 11.666], [9.232, 0.253, 5.977], [7.952, 6.206, 10.667], [7.021, 0.866, 18.122], [0.744, 7.982, 7.538], [3.233, 3.182, 7.747], [9.786, 8.64, 7.449], [1.201, 7.697, 9.072], [7.53, 5.58, 7.77], [8.826, 3.444, 6.555], [0.48, 1.343, 7.594], [0.002, 1.269, 6.035], [3.533, 9.895, 5.185], [9.893, 9.34, 11.958], [3.462, 3.5, 6.147], [7.404, 2.807, 6.084], [4.726, 8.61, 7.148], [8.807, 0.345, 8.596], [3.287, 2.171, 5.241], [9.102, 2.613, 15.587], [3.953, 1.818, 8.296], [2.952, 1.691, 12.382], [2.821, 0.724, 5.788], [3.474, 3.924, 11.3], [9.991, 2.781, 5.628], [10.241, 1.852, 10.203], [9.069, 2.975, 8.097], [7.458, 2.254, 15.51], [6.768, 6.92, 7.348], [9.789, 1.638, 8.654], [0.836, 6.633, 6.608], [3.483, 8.931, 15.718], [7.237, 9.408, 7.102], [8.079, 1.036, 11.382], [1.878, 5.707, 10.408], [0.799, 4.043, 11.859], [3.229, 7.18, 5.534], [1.272, 0.677, 5.274], [8.16, 7.767, 11.004], [10.45, 1.098, 12.84], [6.068, 8.44, 9.379], [1.479, 3.526, 19.216], [1.805, 10.122, 19.377], [0.367, 8.872, 17.779], [10.324, 5.058, 23.717], [2.267, 5.064, 23.756], [7.835, 3.316, 21.948], [2.218, 8.17, 18.583], [1.119, -0.192, 23.337], [8.855, 7.174, 17.962], [10.361, 3.308, 21.759], [2.268, 8.557, 23.756], [2.495, 4.787, 16.247], [5.068, 5.07, 23.698], [9.864, 6.702, 19.602], [3.699, 8.562, 22.221], [3.851, 0.13, 19.081], [5.408, 3.469, 19.678], [3.287, 1.271, 17.476], [5.07, 1.569, 23.699], [4.934, 8.524, 15.1], [10.361, 6.81, 21.76], [5.11, 6.814, 21.739], [7.054, 7.382, 13.766], [10.629, 6.407, 16.053], [8.952, 5.066, 22.244], [7.162, 1.789, 13.999], [8.951, 1.566, 22.244], [1.119, 6.81, 23.338], [7.837, 6.818, 21.948], [6.36, -0.182, 23.331], [5.069, 8.567, 23.695], [6.482, 6.931, 15.808], [1.12, 3.309, 23.338], [2.581, -0.19, 21.938], [5.109, 3.313, 21.743], [9.778, 4.218, 17.595], [7.342, 9.706, 12.967], [2.048, 9.577, 12.934], [6.361, 3.317, 23.331], [1.193, 6.413, 18.994], [3.72, 8.562, 19.955], [7.509, 5.067, 23.761], [4.055, 1.764, 20.061], [2.583, 3.313, 21.941], [10.324, 8.566, 23.716], [9.706, 8.258, 16.24], [6.348, 5.15, 19.607], [2.271, 1.559, 23.756], [10.397, 1.439, 17.909], [6.361, 6.817, 23.328], [9.196, 4.95, 20.116], [6.536, 8.1, 20.067], [5.155, 6.746, 19.572], [1.769, 5.971, 14.898], [3.406, 9.198, 17.275], [3.7, 1.562, 22.224], [7.512, 1.569, 23.766], [7.833, -0.181, 21.949], [10.109, 3.257, 19.406], [7.509, 8.569, 23.762], [3.699, 5.065, 22.224], [7.412, 8.561, 18.477], [2.58, 6.813, 21.936], [8.951, 8.568, 22.242], [9.289, 8.622, 20.074], [9.42, 1.546, 20.177], [3.534, 6.693, 18.144], [5.108, -0.184, 21.742], [10.329, 1.559, 23.712], [10.359, -0.194, 21.757], [2.633, 4.875, 18.381], [10.277, -0.13, 19.466], [2.368, 7.866, 15.268], [6.827, 2.248, 18.892], [3.809, 4.988, 20.082], [0.271, 9.887, 13.408], [6.492, 3.465, 15.899], [4.428, 3.87, 17.831], [4.99, -0.027, 13.066], [9.511, 4.834, 15.976], [10.197, 10.323, 15.4], [5.845, 8.693, 13.405], [7.974, 5.629, 15.785], [6.659, 1.052, 12.484], [8.588, 8.303, 12.679], [10.353, 4.864, 14.097], [9.879, 8.211, 14.117], [7.755, 8.586, 16.195], [4.976, 5.658, 15.375], [6.007, 7.266, 17.689], [10.36, 1.399, 16.189], [5.811, -0.205, 18.374], [4.731, 4.009, 16.021], [8.314, -0.079, 18.474], [3.286, 0.235, 13.213], [3.179, 0.036, 15.089]]}, "run_times": ["melt and quench of 2 cells with the learned potential PET-MAD, 64 runs (168 atoms): 2,078 to 5,121 s each on 4 vCPUs (AMD EPYC, Intel Xeon).", "r²SCAN relaxation, 128 runs (168 atoms): 101 to 669 s each on 16 vCPUs (AMD EPYC, Intel Xeon).", "HSE06 single point, 4 runs (168 atoms): 376 to 597 s each on 16 vCPUs (AMD EPYC)."]}